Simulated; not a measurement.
{"formula": "In2TiCl5", "space_group": "Cm", "property": "magnetic ground state among collinear orders", "method": {"name": "r²SCAN+U+rVV10 (U = 1.4 eV on Ti)", "program": "dft", "known_error": "On oxides and halides with a U in our tests, it told rightly whether a magnet has a net moment or is an antiferromagnet in 158 of 184, missed measured ordered moments by 0.3 μB on average, and gave an order to 10 of 11 that really have none. Its competing phases and elements may have used any of our builds. Put on one zero, their energies agreed within 0.13 meV per atom in nine of ten, but about one magnetic run in fifty ended in another state."}, "notes": ["The moments are spins alone, and a site's is that within a sphere whose radius is about 0.4 of its atom's shortest bond.", "In our tests on five chlorides and bromides, the gap in r²SCAN with a U was up to 1.5 eV too narrow.", "A U can give moments to a compound with one d electron that really has none, as it does the metal SrVO₃, and VO₂, whose ions really pair."], "caution": "Some of these results are doubtful; see the notes after them.", "structure": {"cell": {"a": 8.82, "b": 10.769, "c": 6.501, "beta": 127.11}, "sites": [["In", "4b", 0, 0.2254, 0], ["Ti", "2a", 0.456, 0, 0.4199], ["Cl", "2a", 0.1673, 0, 0.357], ["Cl", "2a", 0.3817, 0, 0.0117], ["Cl", "2a", 0.7109, 0, 0.8548], ["Cl", "4b", 0.4606, 0.2283, 0.4117]], "relaxed_in": "r²SCAN+U+rVV10 (U = 1.4 eV on Ti)", "starting_structure": "a calculated one from the Alexandria database"}, "values": {"magnetic_order": "ferromagnetic", "kind_of_order_is_decided_in_this_method": false, "net_moment_μB_per_formula_unit": 1.0, "magnetisation_T": 0.047, "site_moments_μB": {"Ti": 0.81}, "list_of_orders": [{"order": "parallel spins", "energy_meV_per_magnetic_atom": 0}, {"order": "spins opposed in all of the Ti–Ti pairs at 6.50 Å and none at 6.96 Å", "energy_meV_per_magnetic_atom": 0.1}, {"order": "spins opposed in all of the Ti–Ti pairs at 6.50 Å and half at 6.96 Å", "energy_meV_per_magnetic_atom": 0.1}, {"order": "spins opposed in none of the Ti–Ti pairs at 6.50 Å and half at 6.96 Å", "energy_meV_per_magnetic_atom": 0.1}]}, "ground_state": {"method": "r²SCAN+U+rVV10", "program": "dft", "energy_above_hull_meV_per_atom": 70}, "notes_on_the_results": {"notes": ["By their coarse meshes of k-points, the list's energies can be several meV off.", "The lowest orders that were compared lie within 1 meV per magnetic atom of each other, so in this method the crystal would order only below about 10 K, if at all, unless other pairs of spins couple more strongly.", "The crystal's relaxation moved far from the starting structure.", "The magnetic order is undecided, since the lowest states are too close to rank with confidence. One of them has opposed spins and no net moment, and the values are for another.", "This is the lowest state found from seven collinear starts. The list's distances and energies, per Ti, are from rougher runs with fewer k-points, on the structure relaxed from parallel spins. With the full k-points, and relaxed only where that promised a gain, the best other state lies 0.1 meV per Ti higher. The gap depends on the order: in r²SCAN+U+rVV10 and on the same k-points, another state, with opposed spins and no net moment, has a gap that is 0.17 eV wider. The list leaves out further states, from +0.2 up.", "The electrons with a U may settle in several states, and this is the lowest that a search found in this cell."]}}